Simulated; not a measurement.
{"formula": "La3Ni2O6", "space_group": "I4/mmm", "property": "a calculation that gave no result", "of": {"calculation": "a slab", "settings": {"faces": 3, "most_electrons": 2100, "hybrid_electrons": 1200, "states": true, "thickness": 12, "hybrid": false}, "face": "(1 0 5)"}, "method": {"name": "a slab, for the crystal as relaxed in r²SCAN", "program": "dft"}, "notes": ["The remaining notes are on the crystal's structure and ground state.", "Without a U, r²SCAN can turn an insulating oxide or halide with moments into a metal.", "r²SCAN can give a metal moments that are too large, or that the real one lacks, and can choose the wrong order."], "caution": "The crystal's structure or ground state is in some doubt; see the notes after the results.", "structure": {"cell": {"a": 3.942, "c": 19.515}, "sites": [["La", "2a", 0, 0, 0], ["La", "4e", 0, 0, 0.1838], ["Ni", "4e", 0, 0, 0.4177], ["O", "4d", 0, 0.5, 0.25], ["O", "8g", 0, 0.5, 0.0836]], "relaxed_in": "r²SCAN", "starting_structure": "a measured one from the Crystallography Open Database"}, "ground_state": {"method": "r²SCAN", "program": "dft", "energy_above_hull_meV_per_atom": 53, "magnetic_order": "antiferromagnetic", "kind_of_order_is_decided_in_this_method": false}, "notes_on_the_results": {"notes": ["The slab of (1 0 5) gave no values. A run needed more time or memory than it was given.", "The remaining notes are on the crystal's structure and ground state.", "Started from a learned potential's guess instead, DFT relaxes the crystal into another form, with space group I4/mmm and 13.98 Å³ per atom, which is 6 meV per atom lower, and which the energy above the hull doesn't count.", "The magnetic order is undecided, since the lowest states are too close to rank with confidence."]}, "run_times": {"this_calculation": ["The learned potential PET-OMat, first guess at the structure, which DFT may not use (22 atoms): 8 s on 4 vCPUs (Intel Xeon).", "The learned potential PET-OMat, screening and relaxations of candidate slabs, 4 runs: from 74 s (at most 96 atoms, 1 face) to 3.5 min (at most 146 atoms, 5 faces) on 16 vCPUs, summing to 9.4 min.", "r²SCAN relaxation in a fixed cell, with its SCF unconverged, 2 runs (88 atoms, 20 k-points, spin-polarised, cell with vacuum): 29 min (1 step) and 41 min on 32 vCPUs (AMD EPYC).", "r²SCAN relaxation in a fixed cell, with its SCF unconverged (22 atoms, 100 k-points, spin-polarised, cell with vacuum, 1 step): 7.4 min on 16 vCPUs (AMD EPYC).", "r²SCAN relaxation in a fixed cell, out of memory (88 atoms, 20 k-points, spin-polarised, cell with vacuum): 7 s on 32 vCPUs (AMD EPYC).", "r²SCAN relaxation in a fixed cell, 2 runs (spin-polarised, cell with vacuum, 7 steps): 20 min (66 atoms, 20 k-points) and 27 min (22 atoms, 100 k-points) on 16 vCPUs (AMD EPYC).", "r²SCAN single point, 4 runs (spin-polarised): from 89 s (22 atoms, 784 k-points) to 11 min (66 atoms, 42 k-points, cell with vacuum) on 16 vCPUs, summing to 19 min.", "Together these used 59 vCPU-hours."]}}